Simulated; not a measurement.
{"formula": "Hf2FeCu3Al2", "space_group": "P3m1", "property": "Bader charges", "method": {"name": "r²SCAN, with Bader's analysis of the density", "program": "our DFT code", "known_error": "In our tests on over 100 crystals, our DFT code's and VASP's mean charges of an element differed by 0.01 e in the median, and by about 0.3 e at most, in perchlorates, where our DFT code's match a calculation with all the electrons."}, "notes": ["Sites are numbered by element in the order of the structure's list, and are given only where an element's atoms differ by 0.05 e or more.", "A Bader charge is not an oxidation state: in a salt it's usually smaller, and in an alloy it also counts how the atoms share the space.", "Our own script averages the atoms' charges, and gives any maximum of the density on a bond between two like atoms of a non-metal or metalloid to those atoms.", "Electrons between the atoms, as in an electride, count as an atom's unless the density has a maximum there.", "The values leave out spin–orbit coupling.", "The remaining notes are on the crystal's structure and ground state.", "r²SCAN puts the magnetic metals Cr, Fe and Co too low in energy beside many of their compounds, so one that has been made can seem unstable, most of all where that element is among its competing phases.", "r²SCAN can give a metal moments that are too large, or that the real one lacks, and can choose the wrong order."], "caution": "The crystal's structure or ground state is in some doubt; see the notes after the results.", "values": {"mean_charges_e": {"Hf": 1.55, "Fe": -1.44, "Cu": -1.43, "Al": 1.31}, "charges_of_unlike_sites_e": {"Hf1": 1.58, "Hf2": 1.53, "Cu1": -1.38, "Cu2": -1.42, "Cu3": -1.49}, "mean_basin_volumes_Å3": {"Hf": 14.3, "Fe": 18.4, "Cu": 18.0, "Al": 9.6}}, "structure": {"cell": {"a": 4.158, "c": 8.013}, "sites": [["Hf", "1a", 0, 0, 0], ["Hf", "1b", "1/3", "2/3", 0.4917], ["Fe", "1a", 0, 0, 0.3354], ["Cu", "1a", 0, 0, 0.6605], ["Cu", "1b", "1/3", "2/3", 0.1577], ["Cu", "1b", "1/3", "2/3", 0.8342], ["Al", "1c", "2/3", "1/3", 0.2481], ["Al", "1c", "2/3", "1/3", 0.7518]], "relaxed_in": "r²SCAN", "starting_structure": "a calculated one from the Open Quantum Materials Database"}, "ground_state": {"method": "r²SCAN", "program": "our DFT code", "energy_above_hull_meV_per_atom": 90, "magnetic_order": "antiferromagnetic", "kind_of_order_is_decided_in_this_method": false}, "notes_on_the_results": {"notes": ["The remaining notes are on the crystal's structure and ground state.", "The magnetic order is undecided, since the lowest states are too close to rank with confidence."]}, "run_times": {"this_property": ["Our DFT code, r²SCAN single point with Bader charges (16 atoms, 441 k-points, spin-polarised): 86 s on 16 vCPUs (Intel Xeon)."]}}